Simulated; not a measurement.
{"formula": "Sr2CaWO6", "space_group": "P2_1/c", "property": "band gap under pressure", "method": {"name": "r²SCAN, from cells of slightly less and more volume with the shape and atoms relaxed, at 0 K", "program": "dft", "known_error": "In our tests of r²SCAN on nine mostly stiff crystals without moments, the gap's dE/d ln V was on average 1.0 eV from the measured one and its dE/dP 7 meV per GPa, though a soft crystal's error per GPa can be many times that."}, "notes": ["The slopes leave out spin–orbit coupling, which can change them.", "The remaining notes are on the crystal's structure and ground state.", "In a wide-gap oxide of Ti, V, Nb, Ta, Mo or W, the gap in r²SCAN is typically 0 to 15% below the measured edge of absorption, by our tests."], "structure": {"cell": {"a": 5.759, "b": 5.876, "c": 10.026, "beta": 125.22}, "sites": [["Sr", "4e", 0.2391, 0.0426, 0.7485], ["Ca", "2a", 0, 0, 0], ["W", "2d", 0.5, 0, 0.5], ["O", "4e", 0.1918, 0.1874, 0.4602], ["O", "4e", 0.2691, 0.7325, 0.4524], ["O", "4e", 0.3557, 0.0271, 0.2733]], "relaxed_in": "r²SCAN", "starting_structure": "a measured one from the Crystallography Open Database"}, "values": {"gap_slope_with_pressure_meV_per_GPa": 12.8, "gap_slope_with_log_volume_eV": -1.64, "least_direct_gap_slope_with_log_volume_eV": -1.72, "hydrostatic_bulk_modulus_GPa": 128}, "ground_state": {"method": "r²SCAN", "program": "dft", "energy_above_hull_meV_per_atom": 0, "band_gap_eV": 3.59, "band_gap_with_spin_orbit_eV": 3.55, "magnetic_order": "none"}, "notes_on_the_results": {"notes": ["With 2% less and more volume (steps of 0.02 in ln V), and the shape and atoms relaxed, the pressure changes by +2.68 and −2.43 GPa, which is a bulk modulus of 128 GPa. Each 1% of volume changes a by 0.30%, b by 0.35% and c by 0.34%, and the angles too.", "The r²SCAN gap changes by +33 meV when squeezed and by −33 meV when stretched, so dE/d ln V is −1.64 eV and dE/dP is 12.8 meV per GPa.", "The least direct gap changes by +35 meV when squeezed and by −34 meV when stretched, so its dE/d ln V is −1.72 eV and its dE/dP is 13.5 meV per GPa."]}, "run_times": {"this_property": ["r²SCAN relaxation in a fixed cell, 7 runs (20 atoms, 150 k-points): from 15 s (2 steps) to 23 s (4 steps) on 16 vCPUs (AMD EPYC), summing to 2.2 min.", "r²SCAN single point with band energies, 3 runs (20 atoms, 36 k-points, bands at 60 k-points): 8 to 12 s each on 16 vCPUs (AMD EPYC), summing to 28 s.", "Together these used 42 vCPU-minutes."]}}